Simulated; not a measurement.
{"formula": "Yb2Cr2C3", "space_group": "C2/m", "property": "surface energy and work function", "of": {"face": "(1 0 0)", "termination": "C, with Cr at 0.40 Å beneath it as cut"}, "method": {"name": "r²SCAN on a slab", "program": "dft", "known_error": "In our r²SCAN tests on four faces of Fe and Ni, work functions were 0.25 to 1.0 eV too low, and Fe's mean surface energy matched measurement; other magnets' are untested."}, "notes": ["The slab was started in the crystal's magnetic order, and no other was tried at the face.", "The surface stress is rough: in our test on one face of a metal, it went from 0.8 to 1.9 N/m with the mesh and the thickness.", "The moments are sizes, for each element's outermost atoms, however deep those lie. Each is within a sphere whose radius is about 0.4 of its atom's shortest bond, so a change in that bond at the face changes the value by that alone.", "The slab is bare and stoichiometric. A learned potential (PET-OMat) chose its cut and starting positions, from which r²SCAN relaxed it. A reconstruction may have been missed, and no other thickness was tried.", "The values leave out spin–orbit coupling.", "The remaining notes are on the crystal's structure and ground state.", "r²SCAN binds trivalent Yb too weakly, by about 0.6 eV for each Yb atom beyond its usual error, and divalent YbCl₂ by 0.4, in our tests against measurement. It also puts Yb's filled 4f levels too high, which narrows the gap of a compound of divalent Yb or closes it.", "r²SCAN can give a metal moments that are too large, or that the real one lacks, and can choose the wrong order."], "caution": "The crystal's structure or ground state is in some doubt; see the notes after the results.", "values": {"surface_energy_J_per_m2": 1.73, "work_function_eV": 3.63, "tensile_surface_stress_averaged_over_directions_N_per_m": -0.9, "outer_atoms_move_out_from_slab_middle_A": {"C": -0.42}, "moment_within_spheres_of_topmost_atoms_μB": {"Cr": 1.83}, "their_moment_within_spheres_in_the_crystal_μB": {"Cr": 0.7}}, "structure": {"cell": {"a": 10.198, "b": 3.473, "c": 5.482, "beta": 106.07}, "sites": [["Yb", "4i", 0.3975, 0, 0.6854], ["Cr", "4i", 0.1579, 0, 0.8957], ["C", "2a", 0, 0, 0], ["C", "4i", 0.3016, 0, 0.2229]], "relaxed_in": "r²SCAN", "starting_structure": "a calculated one from the Materials Project", "slab": {"atoms": 42, "thickness_A": 14.7, "surface_cell": {"a": 3.47, "b": 10.96, "gamma": 90.0}}}, "ground_state": {"method": "r²SCAN", "program": "dft", "energy_above_hull_meV_per_atom": 0, "magnetic_order": "antiferromagnetic", "kind_of_order_is_decided_in_this_method": false}, "notes_on_the_results": {"notes": ["The cut breaks 21.0 Yb–C (2.82 Å), 10.5 Cr–C (1.98 Å), 10.5 Cr–Cr (2.58 Å), 10.5 Yb–Cr (2.98 Å) and 10.5 Yb–Yb (3.58 Å) bonds per nm², for the two new faces together.", "Another cut of this face gives 2.01 J/m².", "The remaining notes are on the crystal's structure and ground state.", "The magnetic order is undecided, since the lowest states are too close to rank with confidence.", "Spin–orbit coupling takes the ground state's density of states at the Fermi level from 0.51 to 0.94 per eV per atom. So large a change may come from a sharp peak, and is then unreliable."]}, "run_times": {"this_property": ["The learned potential PET-OMat, first guess at the structure, which DFT may not use (14 atoms): 8 s on 4 vCPUs (AMD EPYC).", "The learned potential PET-OMat, screening and relaxations of candidate slabs, 4 runs: from 43 s (at most 111 atoms, 1 face) to 5.1 min (at most 96 atoms, 13 faces) on 16 vCPUs, summing to 8.8 min.", "r²SCAN relaxation in a fixed cell, 6 runs (spin-polarised, cell with vacuum): from 56 s (14 atoms, 121 k-points, 6 steps) to 23 min (84 atoms, 24 k-points, 10 steps) on 16 vCPUs, summing to 52 min.", "r²SCAN single point, 10 runs (spin-polarised): from 48 s (14 atoms, 1,280 k-points) to 13 min (84 atoms, 40 k-points, cell with vacuum) on 16 vCPUs, summing to 41 min.", "Together these used 27 vCPU-hours.", "These runs were for 5 cuts of its faces together."]}}